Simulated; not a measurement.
{"material": "amorphous La₅₀Nb₃₇Ba₁₃ oxide", "nominal_atomic_percent": {"Ba": 4.63, "La": 17.83, "Nb": 13.19, "O": 64.35}, "how_its_cells_were_made": "The learned potential PET-MAD-S 1.6 cooled 6 melts of about 99 atoms (starting temperature 3900 to 4400 K) at 86 to 98 K/ps, with its pressure corrected to DFT's, to 45% of their starting temperature, and then to 300 K in a few ps. VASP, in r²SCAN+rVV10 without spin, then relaxed each glass's atoms and volume at 0 K. Springs kept the hot anions from pairing. So fast a quench leaves more disorder than a real glass has, and the composition may really crystallise or unmix.", "cell": "Number 1 of 6. One cell's values scatter about the glass's.", "atoms_in_the_cell": {"Ba": 5, "La": 17, "Nb": 13, "O": 63}, "structure": {"method": "A learned potential's quench, last relaxed in r²SCAN+rVV10 by our DFT code.", "cubic_cell_side_angstrom": 11.615, "positions_angstrom": {"Ba": [[1.27, 3.69, 8.72], [8.81, 4.19, 11.11], [1.12, 10.31, 8.78], [5.38, 10.02, 8.39], [0.32, 1.29, 0.57]], "La": [[9.47, 9.4, 6.65], [0.84, 6.7, 6.23], [9.71, 11.27, 3.38], [3.12, 6.92, 9.68], [4.64, 5.56, 6.43], [6.44, 2.8, 3.98], [8.99, 5.2, 6.09], [11.41, 2.21, 5.73], [6.64, 0.81, 0.73], [6.52, 9.62, 3.49], [8.31, 9.18, 0.25], [4.02, 9.54, 0.61], [3.47, 0.89, 3.13], [6.23, 2.94, 8.63], [2.56, 6.82, 2.71], [10.26, 7.69, 3.46], [4.06, 3.95, 0.74]], "Nb": [[3.6, 1.23, 10.34], [10.71, 7.02, 9.62], [3.76, 1.9, 6.47], [7.47, 5.73, 2.79], [0.36, 8.83, 0.41], [1.17, 10.74, 5.12], [6.08, 6.74, 0.2], [6.97, 6.78, 8.67], [7.84, 0.78, 6.16], [9.0, 0.74, 9.48], [3.61, 8.87, 4.95], [9.84, 3.42, 3.0], [0.68, 5.08, 0.55]], "O": [[8.0, 11.11, 10.6], [9.67, 0.46, 5.71], [6.12, 8.57, 0.99], [2.97, 1.6, 0.58], [5.25, 2.36, 2.04], [11.22, 7.89, 8.05], [4.32, 1.08, 8.32], [4.32, 3.64, 7.44], [4.45, 2.9, 10.34], [4.33, 8.41, 3.21], [7.33, 0.56, 4.31], [10.03, 7.14, 5.73], [1.93, 8.73, 1.42], [2.02, 2.46, 6.61], [7.43, 10.85, 6.99], [3.45, 9.15, 9.92], [4.99, 11.14, 2.18], [5.13, 7.08, 8.15], [7.74, 7.53, 3.1], [2.14, 4.79, 10.91], [5.71, 5.54, 1.85], [0.68, 0.06, 6.63], [7.68, 7.96, 7.49], [4.83, 11.5, 10.88], [0.94, 7.75, 10.43], [6.73, 5.17, 4.49], [9.67, 1.73, 2.17], [10.19, 8.32, 10.84], [10.55, 9.35, 1.65], [6.15, 5.43, 10.39], [9.4, 5.42, 3.4], [4.12, 6.85, 0.29], [11.09, 4.45, 6.73], [0.77, 6.99, 3.99], [3.41, 0.28, 5.61], [2.04, 4.65, 1.85], [7.91, 10.78, 1.87], [3.26, 6.95, 5.12], [9.02, 3.03, 4.71], [11.29, 9.69, 4.79], [10.96, 3.88, 1.06], [6.78, 7.93, 10.25], [6.99, 5.1, 7.62], [9.97, 11.02, 8.63], [2.44, 5.87, 7.71], [5.19, 9.35, 5.68], [11.52, 3.33, 3.71], [11.25, 5.33, 10.33], [7.9, 6.39, 0.8], [2.11, 9.2, 6.23], [7.93, 3.85, 2.12], [1.85, 1.13, 9.75], [8.98, 6.3, 9.24], [0.77, 0.55, 3.89], [7.46, 2.06, 10.45], [0.68, 10.49, 11.35], [4.17, 2.69, 4.72], [8.68, 9.56, 4.49], [8.43, 1.77, 7.9], [2.64, 10.19, 3.85], [10.27, 1.77, 10.3], [0.21, 6.73, 1.25], [6.3, 2.01, 6.34]]}}, "density": {"method": "The volume that VASP's r²SCAN+rVV10 gave after the learned potential's quench.", "known_error": "It was 4% from the measured density (root mean square) in 45 oxide glasses and dense films.", "g_per_cm3": 5.58}, "thermal_conductivity": {"method": "Calculated by the harmonic theory of Allen and Feldman, in r²SCAN+rVV10 without spin, by our plane-wave PAW DFT code. That relaxed the cell's atoms again at its volume, to 0.003 eV/Å, and found its force constants by perturbation theory, at 500 eV and Γ. They were interpolated to 4×4×4 wavevectors, with the long-ranged forces of the Born charges. A mode's diffusivity sums its couplings to the others by the heat flux, and we gave that sum's delta function a Gaussian's standard deviation of 0.92 meV, which is four spacings of the lower half of the modes. The modes have Bose–Einstein statistics, and the structure is frozen at every temperature. Anharmonicity, the long free paths of sound waves, any electrons' heat and a film's interfaces are left out.", "known_error": "It usually reads low, and it failed its check on films. For about 55 bulk oxide glasses at room temperature, it gave a median 0.8 of the measured value, and 0.65 to 1.1 for eight in ten. About a quarter of those were measured as diffusivities, which we multiplied by our own heat capacities. For 19 oxide and nitride films the median was 0.8 too, but that range was 0.5 to 1.6, and it predicted the changes between one laboratory's films no better than assuming none. In–Zn and In–Ga–Zn oxides read 0.45 to 0.75, and no oxide of Hf or Zr could be checked. Other temperatures are nearly unchecked, and the cold values can be much lower still, as Si₃N₄'s was at 100 K.", "cautions": ["Some of these results are doubtful; see the notes after them."], "at_300_k_w_per_m_k": 0.638, "along_x_y_and_z_at_300_k_w_per_m_k": [0.628, 0.616, 0.669], "by_temperature_w_per_m_k": {"100 K": 0.357, "150 K": 0.465, "200 K": 0.543, "250 K": 0.599, "300 K": 0.638, "400 K": 0.687, "500 K": 0.713, "600 K": 0.73}, "notes_on_the_results": {"cautions": ["In this cell, some interpolated modes away from Γ are imaginary, and are left out."]}}, "dielectric_response": {"method": "Perturbation theory in r²SCAN+rVV10 by our DFT code, on a shifted 2×2×2 mesh, with the ions' part from the harmonic modes at Γ. One soft mode can dominate that part in a cell.", "known_error": "These weren't themselves checked against measurements. In 356 oxide cells both constants were a median 2% above those of a method in VASP, whose static constant erred by about 25% against measured oxides. That one was 1.6 to 1.8 times too high for five of nine films with much La or Zr, and only 0.4 to 0.6 of the four highest measured constants, those of Nb₂O₅, SrTa₂O₆, LaLuO₃ and a bismuth borate.", "electronic_dielectric_constant": 4.12, "static_dielectric_constant": 24.4, "mean_born_charges_e": {"Ba": 2.85, "La": 4.19, "Nb": 5.28, "O": -2.45}}, "run_times": ["r²SCAN+rVV10 relaxation, perturbation theory with a field and Allen–Feldman sums in our DFT code (98 atoms): 849 s on 16 vCPUs (AMD EPYC)."]}